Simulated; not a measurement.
{"material": "amorphous Hf₀.₇Ta₀.₃O₂.₁₅ on Si", "family": "amorphous insulators on silicon, germanium and other cubic channels", "design": {"channel": "Si", "host": "Hf", "guest": "Ta", "share": 0.3, "nitrogen": 0}, "what": "one cell of amorphous Hf₀.₇Ta₀.₃O₂.₁₅", "formula": "Hf23Ta10O71", "method": "Quenched from the melt with the learned potential PET-MAD, which also gave the vibrations, and relaxed with its cell in r²SCAN (our DFT code). The gap with vibrations is from one snapshot, so its difference from the gap at rest is noisy. A gap is at Γ. It passes over one filled level for every 20 anions, and up to as many empty ones that are spread over fewer than ten atoms. The optical permittivity is from r²SCAN in VASP.", "check_against_measurements": {"summary": "This method failed its check, against internal photoemission from one group on 12 channels and photoemission from seven groups on silicon. Between channels, a change in the insulator's conduction edge over the channel's valence edge was 0.68 eV off (root mean square), where 0.5 was allowed and predicting no change gives 0.70. A change of insulator was 0.69 eV off for electrons, against 0.64, and 0.87 for holes, against 0.92. Without silica, both were about twice as far off as predicting no change. Against internal photoemission, the conduction edges of insulators other than silica lay 0.5 eV too low on silicon, on average, and 0.5 eV too high on germanium. Barriers for holes were 0.7 eV too high on average, and Al₂O₃'s and HfO₂'s on silicon 0.9 to 2.3 eV too high. Nine of the alloy channels weren't compared, SiGe among them. The channel's gap, which the barrier for electrons subtracts, is unchecked, as are the density, the permittivity and the bonds.", "properties": {}}, "caveats": ["By our own rule, a cell is partly crystallised if its cations' strongest Bragg peak is over half a perfect crystal's. Glassy ones have 0.15 to 0.4 of it, and some lie between.", "The hybrid's gaps of these glasses can miss those of real films by about 2 eV either way. Silica's is 9.9 eV against a measured 8.9 (Afanas'ev and Stesmans, 2000)."], "quench_ps": 14.1, "partly_crystallised": false, "density_g_cm3": 8.316, "optical_permittivity_zz": 4.098, "gap_ev": {"r2scan": 4.321, "hse06": 5.425, "dielectric_dependent_pbe0": 6.136, "dielectric_dependent_pbe0_with_vibrations": 5.64}, "cations": {"Hf": {"anions_around": 6.522, "median_bond_angstrom": 2.12}, "Ta": {"anions_around": 5.6, "median_bond_angstrom": 1.973}}, "largest_force_left_ev_angstrom": 0.044, "structure_from_learned_potential": {"lattice_angstrom": [[11.223, 0.0, 0.0], [0.0, 11.223, 0.0], [0.0, 0.0, 11.223]], "sites_fractional": [["O", 0.1834, 0.4145, 0.04], ["O", 0.4192, 0.2504, 0.1316], ["O", 0.5554, 0.087, 0.3117], ["O", 0.2912, 0.7594, 0.1332], ["O", 0.3264, 0.0129, 0.5784], ["O", 0.9717, 0.3018, 0.2452], ["O", 0.8483, 0.2468, 0.0477], ["O", 0.3078, 0.5643, 0.9503], ["Hf", 0.6018, 0.4778, 0.8004], ["O", 0.3477, 0.027, 0.2393], ["Hf", 0.2384, 0.5846, 0.1183], ["O", 0.1215, 0.1359, 0.5167], ["O", 0.9092, 0.1921, 0.8179], ["Ta", 0.8272, 0.3205, 0.8833], ["Ta", 0.2879, 0.4039, 0.8867], ["O", 0.4707, 0.572, 0.4905], ["Hf", 0.2232, 0.8915, 0.2385], ["O", 0.3049, 0.2636, 0.6423], ["O", 0.1907, 0.7549, 0.9296], ["O", 0.0749, 0.795, 0.2897], ["Hf", 0.1186, 0.2934, 0.6324], ["Hf", 0.0767, 0.1841, 0.3496], ["Hf", 0.3167, 0.8768, 0.9633], ["O", 0.521, 0.8621, 0.2979], ["O", 0.449, 0.1072, 0.7853], ["O", 0.4267, 0.3406, 0.401], ["Hf", 0.799, 0.3576, 0.2814], ["O", 0.6927, 0.9332, 0.1542], ["O", 0.495, 0.8533, 0.0124], ["O", 0.4905, 0.8325, 0.5388], ["Hf", 0.5043, 0.1961, 0.9299], ["O", 0.1555, 0.3704, 0.7955], ["O", 0.3053, 0.2329, 0.9348], ["O", 0.9169, 0.1033, 0.4058], ["O", 0.471, 0.3732, 0.8846], ["O", 0.232, 0.988, 0.838], ["Hf", 0.5178, 0.0, 0.1574], ["O", 0.918, 0.0124, 0.1691], ["O", 0.2846, 0.8534, 0.4025], ["Hf", 0.5599, 0.7794, 0.8629], ["O", 0.0047, 0.9071, 0.5044], ["O", 0.1853, 0.2286, 0.203], ["O", 0.1978, 0.9787, 0.0715], ["Ta", 0.6805, 0.803, 0.2797], ["Hf", 0.9693, 0.6295, 0.2652], ["Hf", 0.8523, 0.3976, 0.566], ["Hf", 0.9399, 0.9294, 0.3241], ["O", 0.0622, 0.6278, 0.8078], ["O", 0.7585, 0.9385, 0.3787], ["O", 0.6728, 0.2048, 0.8438], ["Ta", 0.5659, 0.6906, 0.5438], ["O", 0.1142, 0.1324, 0.7301], ["Hf", 0.0331, 0.3176, 0.0762], ["Ta", 0.4649, 0.3683, 0.2424], ["O", 0.6583, 0.9081, 0.798], ["O", 0.6502, 0.6791, 0.172], ["O", 0.2029, 0.7595, 0.644], ["O", 0.6974, 0.4204, 0.9549], ["O", 0.5488, 0.405, 0.6493], ["O", 0.6853, 0.7046, 0.4284], ["O", 0.0255, 0.4584, 0.6011], ["O", 0.615, 0.1201, 0.0554], ["Ta", 0.0101, 0.7099, 0.9414], ["Hf", 0.7284, 0.5731, 0.0544], ["O", 0.3784, 0.5006, 0.1979], ["O", 0.0016, 0.8731, 0.9369], ["O", 0.7563, 0.183, 0.2506], ["O", 0.8452, 0.669, 0.9673], ["O", 0.9416, 0.2547, 0.5958], ["Hf", 0.7565, 0.0506, 0.7771], ["Ta", 0.1094, 0.5003, 0.4515], ["O", 0.6012, 0.6498, 0.7066], ["O", 0.8363, 0.0333, 0.9475], ["O", 0.7824, 0.0845, 0.601], ["O", 0.5973, 0.6175, 0.9286], ["O", 0.4029, 0.0525, 0.0153], ["O", 0.3892, 0.7804, 0.8155], ["Ta", 0.7859, 0.0849, 0.1016], ["O", 0.5637, 0.0673, 0.527], ["O", 0.0559, 0.6417, 0.0957], ["Hf", 0.3985, 0.4183, 0.567], ["O", 0.9284, 0.9765, 0.7392], ["Ta", 0.2994, 0.0952, 0.7132], ["O", 0.8566, 0.7685, 0.2611], ["O", 0.1071, 0.0166, 0.3018], ["O", 0.1417, 0.3341, 0.4408], ["O", 0.3368, 0.5048, 0.7386], ["O", 0.0936, 0.1675, 0.0014], ["Hf", 0.1403, 0.7967, 0.4906], ["Hf", 0.7049, 0.1095, 0.4266], ["Ta", 0.2608, 0.1412, 0.0814], ["Hf", 0.244, 0.6627, 0.7812], ["O", 0.0311, 0.6559, 0.4517], ["Hf", 0.4463, 0.9795, 0.4356], ["O", 0.6271, 0.4064, 0.2215], ["O", 0.1321, 0.5332, 0.278], ["O", 0.8518, 0.5116, 0.1771], ["O", 0.2511, 0.5308, 0.5208], ["O", 0.7461, 0.3056, 0.4499], ["Hf", 0.9664, 0.0665, 0.587], ["O", 0.952, 0.4123, 0.9427], ["Hf", 0.0287, 0.0396, 0.876], ["O", 0.9009, 0.4752, 0.4003], ["O", 0.7772, 0.4211, 0.7352]]}, "structure_after_r2scan": {"lattice_angstrom": [[11.206, -0.199, 0.129], [-0.199, 11.278, -0.038], [0.129, -0.038, 11.145]], "sites_fractional": [["O", 0.1856, 0.4155, 0.0421], ["O", 0.4264, 0.2532, 0.1254], ["O", 0.5525, 0.0787, 0.316], ["O", 0.2879, 0.7629, 0.1301], ["O", 0.3214, 0.013, 0.5789], ["O", 0.9724, 0.3028, 0.2432], ["O", 0.8462, 0.2471, 0.0481], ["O", 0.3087, 0.5682, 0.9484], ["Hf", 0.6061, 0.4787, 0.7999], ["O", 0.3434, 0.0322, 0.2254], ["Hf", 0.24, 0.5866, 0.1202], ["O", 0.1228, 0.141, 0.5133], ["O", 0.9052, 0.195, 0.8123], ["Ta", 0.8272, 0.3203, 0.8838], ["Ta", 0.2928, 0.4058, 0.8883], ["O", 0.474, 0.5723, 0.4879], ["Hf", 0.2192, 0.8936, 0.236], ["O", 0.3046, 0.2668, 0.6369], ["O", 0.1897, 0.7537, 0.9242], ["O", 0.0712, 0.7973, 0.2927], ["Hf", 0.1193, 0.2964, 0.6321], ["Hf", 0.0757, 0.1869, 0.3474], ["Hf", 0.3153, 0.8771, 0.9576], ["O", 0.5167, 0.8574, 0.2984], ["O", 0.4457, 0.1177, 0.7822], ["O", 0.4281, 0.3428, 0.3957], ["Hf", 0.8013, 0.3573, 0.2809], ["O", 0.6911, 0.9308, 0.1518], ["O", 0.4906, 0.8531, 0.0144], ["O", 0.4865, 0.8285, 0.5457], ["Hf", 0.5056, 0.1978, 0.9325], ["O", 0.1614, 0.3724, 0.7961], ["O", 0.3031, 0.2329, 0.9364], ["O", 0.9162, 0.1037, 0.4063], ["O", 0.4725, 0.3732, 0.8837], ["O", 0.2288, 0.9889, 0.8346], ["Hf", 0.5148, 0.9964, 0.1549], ["O", 0.9161, 0.015, 0.1715], ["O", 0.2814, 0.8603, 0.4003], ["Hf", 0.5592, 0.7739, 0.8679], ["O", 0.0002, 0.9099, 0.5059], ["O", 0.1896, 0.23, 0.2009], ["O", 0.1918, 0.9749, 0.0661], ["Ta", 0.6767, 0.8037, 0.2783], ["Hf", 0.9687, 0.6304, 0.2697], ["Hf", 0.854, 0.3962, 0.5669], ["Hf", 0.9377, 0.9294, 0.3251], ["O", 0.0631, 0.6186, 0.8077], ["O", 0.7557, 0.9395, 0.3776], ["O", 0.673, 0.2022, 0.845], ["Ta", 0.5662, 0.6921, 0.5481], ["O", 0.1124, 0.1355, 0.73], ["Hf", 0.0336, 0.3153, 0.0716], ["Ta", 0.4667, 0.3737, 0.2366], ["O", 0.658, 0.9051, 0.8038], ["O", 0.6448, 0.6762, 0.1749], ["O", 0.203, 0.7589, 0.6439], ["O", 0.6943, 0.4161, 0.9552], ["O", 0.5566, 0.408, 0.6442], ["O", 0.6847, 0.7107, 0.4305], ["O", 0.0263, 0.4594, 0.604], ["O", 0.6159, 0.1165, 0.0562], ["Ta", 0.0094, 0.7023, 0.9413], ["Hf", 0.7223, 0.564, 0.0627], ["O", 0.3815, 0.5027, 0.1921], ["O", 0.9979, 0.8645, 0.9311], ["O", 0.7548, 0.1822, 0.2519], ["O", 0.8453, 0.6569, 0.972], ["O", 0.9425, 0.2562, 0.5918], ["Hf", 0.7561, 0.0502, 0.7795], ["Ta", 0.1145, 0.5052, 0.4558], ["O", 0.6056, 0.6508, 0.7089], ["O", 0.8401, 0.0336, 0.9484], ["O", 0.7819, 0.0815, 0.6025], ["O", 0.5997, 0.6145, 0.933], ["O", 0.4035, 0.052, 0.0088], ["O", 0.3918, 0.7787, 0.8135], ["Ta", 0.7858, 0.0835, 0.1039], ["O", 0.5641, 0.0642, 0.5353], ["O", 0.0572, 0.641, 0.0968], ["Hf", 0.4049, 0.4184, 0.5668], ["O", 0.9257, 0.9773, 0.7398], ["Ta", 0.2969, 0.1002, 0.7126], ["O", 0.8545, 0.7661, 0.2636], ["O", 0.1063, 0.0193, 0.2997], ["O", 0.1363, 0.3401, 0.436], ["O", 0.3488, 0.506, 0.7394], ["O", 0.0896, 0.1634, 0.0023], ["Hf", 0.1375, 0.8049, 0.4954], ["Hf", 0.7049, 0.1084, 0.4296], ["Ta", 0.2595, 0.1369, 0.0804], ["Hf", 0.2441, 0.6584, 0.7775], ["O", 0.0367, 0.6578, 0.4579], ["Hf", 0.4486, 0.973, 0.4434], ["O", 0.6317, 0.412, 0.2153], ["O", 0.1359, 0.5421, 0.2808], ["O", 0.8524, 0.5118, 0.1791], ["O", 0.2552, 0.5263, 0.53], ["O", 0.7472, 0.3027, 0.4505], ["Hf", 0.9655, 0.0691, 0.5876], ["O", 0.956, 0.4108, 0.9415], ["Hf", 0.0278, 0.0331, 0.877], ["O", 0.9023, 0.4779, 0.401], ["O", 0.7802, 0.4206, 0.7369]]}, "run_times": ["r²SCAN and HSE06 on the channel's crystal in our DFT code (8 atoms): 26 s on 16 vCPUs (Intel Xeon).", "melt, quench and vibrations of the glass with PET-MAD, 6 runs (104 atoms): 1,465 to 3,469 s each on 4 vCPUs (AMD EPYC, Intel Xeon).", "r²SCAN relaxation of the glass in our DFT code, 6 runs (104 atoms): 164 to 480 s each on 16 vCPUs (AMD EPYC).", "levels of the glass in our DFT code, once with HSE06 and twice with dielectric-dependent PBE0, 6 runs (104 atoms): 425 to 805 s each on 16 vCPUs (AMD EPYC, Intel Xeon).", "melt and quench of the insulator on the channel with PET-MAD, 10 runs (211 atoms): 622 to 1,787 s each on 16 vCPUs (AMD EPYC, Intel Xeon).", "r²SCAN relaxation of the stack in our DFT code, 10 runs (211 atoms): 132 to 311 s each on 16 vCPUs (AMD EPYC, Intel Xeon)."]}